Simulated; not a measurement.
{"formula": "C4H6HgN8", "space_group": "I4_1/a", "property": "refractive index and optical absorption", "method": {"name": "r²SCAN+rVV10 by independent particles, moved to HSE06's gap, without excitons, local fields, phonons or spin–orbit coupling", "program": "dft", "known_error": "In our tests on 54 crystals with direct gaps over 1.2 eV, it missed the refractive index measured below the gap by 3% on average, while Abbe numbers were about a quarter too high, and absorption near the edge was often only half the measured."}, "notes": ["If p, d or f levels of Hg form a band edge, spin–orbit coupling mixes them, which can brighten a weak or forbidden transition, though not one that parity forbids, and can shrink the spread between polarisations.", "The remaining notes are on the crystal's structure and ground state.", "The gap in r²SCAN+rVV10 is typically 20 to 30% too narrow, by our tests."], "caution": "The crystal's structure or ground state is in some doubt; see the notes after the results.", "values": {"refractive_index_at_long_wavelengths": 1.72, "electronic_permittivity": 2.96, "refractive_index_at_589_nm": 1.75, "refractive_index_at_589_nm_by_polarisation": {"across c": 1.76, "along c": 1.72}, "birefringence_at_long_wavelengths": 0.03, "birefringence_at_589_nm": 0.033, "abbe_number": 42, "onset_of_direct_absorption_at_1_per_μm_eV": 5.6, "onset_above_band_gap_eV": 0.19, "onset_of_direct_absorption_at_10_per_μm_eV": 5.88, "direct_absorption_at_589_nm_per_μm": 0, "efficiency_of_an_ideal_solar_cell_0.5_μm_thick_by_direct_absorption_percent": 0.0}, "structure": {"origin_choice": 2, "cell": {"a": 11.576, "c": 12.127}, "sites": [["Hg", "4a", 0, 0.25, 0.125], ["Hg", "4b", 0, 0.25, 0.625], ["C", "16f", 0.015, 0.0126, 0.2748], ["C", "16f", 0.1019, 0.0557, 0.3536], ["N", "16f", 0.0291, 0.4282, 0.1907], ["N", "16f", 0.0318, 0.0927, 0.7268], ["N", "16f", 0.1028, -0.0016, 0.8633], ["N", "16f", 0.1046, 0.0971, 0.8139], ["H", "16f", 0.1095, 0.1491, 0.3457], ["H", "16f", 0.0772, 0.0343, 0.4379], ["H", "16f", 0.1865, 0.0177, 0.3372]], "relaxed_in": "r²SCAN+rVV10", "starting_structure": "a measured one from the Crystallography Open Database"}, "ground_state": {"method": "r²SCAN+rVV10", "program": "dft", "energy_above_hull_meV_per_atom": 317, "magnetic_order": "none"}, "notes_on_the_results": {"notes": ["Every transition is moved up by 1.27 eV, which makes the least direct gap 5.49 eV, as in HSE06. The band gap in HSE06 is 5.41 eV, and without phonons nothing is absorbed between the two.", "The transition across r²SCAN+rVV10's least direct gap, at Γ, is weak: its Kane energy 2|p|²/m is 0.26 eV, as a mean over polarisations (0.00 across c and 0.77 along c). The first transition at that point whose mean Kane energy is 1 eV or more lies 0.85 eV higher.", "Some polarisation reaches 1 per μm at 5.51 eV, and at 5.65 eV all of them do, a spread of 0.14 eV. By axis, it is first reached at 5.65 eV across c and 5.51 eV along c.", "Up to 12 eV, the mean ε₂, smoothed by 0.1 eV, has peaks of 0.56 at 5.9 eV, 4.3 at 7.5 eV and 4.8 at 8.1 eV.", "The onsets share the error of HSE06's gap. In our tests on crystals other than halides to which it gave 4 to 6 eV, HSE06 missed 14 measured band gaps by 0.4 eV on average, nearly always too narrow, and 28 edges of absorption by as much, either way.", "The remaining notes are on the crystal's structure and ground state.", "Its cell's c ends 8% shorter than in the measured structure from which it began, which is beyond the usual error."]}, "run_times": {"this_property": ["HSE06 single point with band energies (76 atoms, 2×2×2 k-mesh, bands at 1 k-point): 24 s on 32 vCPUs (AMD EPYC).", "r²SCAN+rVV10 single point with independent-particle optics (76 atoms, 3×3×3 k-mesh, 355 bands, k·p interpolation between the k-points): 56 s on 16 vCPUs (AMD EPYC).", "r²SCAN+rVV10 single point with independent-particle optics (76 atoms, 3×3×3 k-mesh, 1 k-point for the optics, 117 empty bands): 37 s on 16 vCPUs (AMD EPYC).", "Together these used 38 vCPU-minutes."]}}